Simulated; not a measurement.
{"formula": "ScIr6Ga5", "space_group": "Cmmm", "property": "Mössbauer parameters", "of": {"nucleus": "193Ir"}, "method": {"name": "r²SCAN", "program": "dft", "known_error": "These runs use's own PAW data, which differ from the ground state's."}, "notes": ["Spin–orbit coupling is left out, which can move the gradients at and beside Ir. In our tests it moved some heavy elements' by next to nothing, and Bi's in Bi₂Se₃ by over half."], "structure": {"cell": {"a": 4.309, "b": 12.909, "c": 6.133}, "sites": [["Sc", "2a", 0, 0, 0], ["Ir", "4l", 0, 0.5, 0.2627], ["Ir", "8n", 0, 0.1713, 0.2534], ["Ga", "2d", 0, 0, 0.5], ["Ga", "4i", 0, 0.3371, 0], ["Ga", "4j", 0, 0.3345, 0.5]], "relaxed_in": "r²SCAN", "starting_structure": "a calculated one from the Alexandria database"}, "values": {"sites": {"Ir1": {"isomer_shift_mm_per_s": -0.82, "quadrupole_splitting_mm_per_s": -0.59, "Vzz_1e21_V_per_m2": -3.55, "asymmetry": 0.67, "Vzz_axis": "along c"}, "Ir2": {"isomer_shift_mm_per_s": -1.12, "quadrupole_splitting_mm_per_s": 0.53, "Vzz_1e21_V_per_m2": 3.24, "asymmetry": 0.64, "Vzz_axis": "at 32° to its shortest bond (to Ga)"}}, "mean_isomer_shift_mm_per_s": -1.02}, "ground_state": {"method": "r²SCAN", "program": "dft", "energy_above_hull_meV_per_atom": 8, "magnetic_order": "none"}, "notes_on_the_results": {"notes": ["The parameters are for atoms at rest. Velocities are for the γ ray of 73 keV. The splitting has the sign of eQVzz, for the ground level's tabulated quadrupole moment Q of +751 mb (Stone, IAEA, INDC(NDS)-0833, 2021). A site's number counts its element's sites in the structure's order.", "By Löwdin's projections in the DFT code, Ir1's d orbitals hold 8.14 electrons, and dxy + dx²−y² − (dxz + dyz)/2 − dz² is −0.02, with z along the axis of Vzz; Ir2's d orbitals hold 8.14 electrons, and dxy + dx²−y² − (dxz + dyz)/2 − dz² is 0.00, with z along the axis of Vzz. These counts move charge from anions to cations, so they compare only between sites with like neighbours, and to about 0.03 electron. A positive imbalance makes Vzz more positive, but uneven p orbitals, which aren't counted, often outweigh it.", "The isomer shift is against Ir metal, from the density at the nucleus by a straight line that is fitted to the measured shifts of 7 sites. So few sites make the known error itself unsure, and five of them are complex ions, which we calculated in salts of our own choice."]}, "run_times": {"this_property": ["r²SCAN single point with electric field gradients (12 atoms, 1,050 k-points): 1.9 min on 4 vCPUs (Intel Xeon).", "r²SCAN single point with electric field gradients on a coarser k-mesh as a check (12 atoms, 540 k-points): 32 s on 4 vCPUs (Intel Xeon).", "r²SCAN single point (12 atoms, 540 k-points): 20 s on 16 vCPUs (AMD EPYC).", "Together these used 15 vCPU-minutes."]}}